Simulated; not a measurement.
{"formula": "AgPd5Se8", "space_group": "F-43m", "property": "electric field gradients and quadrupole couplings", "method": {"name": "r²SCAN", "program": "dft", "known_error": "In our tests on 74 crystals, 83 quadrupole couplings of various elements lay typically 10% from the measured ones, and within 25% four times in five, though small ones can be far off."}, "notes": ["The gradients are for atoms at rest. Vzz is the tensor's principal value of largest size. A site's number counts its element's sites in the structure's order."], "values": {"sites": {"Ag": {"Vzz_1e21_V_per_m2": 0.0}, "Pd1": {"Vzz_1e21_V_per_m2": 0.0}, "Pd2": {"Vzz_1e21_V_per_m2": null}, "Se1": {"Vzz_1e21_V_per_m2": 2.54, "asymmetry": 0.0, "Vzz_axis": "along ⟨111⟩ (towards a neighbouring Pd)"}, "Se2": {"Vzz_1e21_V_per_m2": -3.39, "asymmetry": 0.0, "Vzz_axis": "along ⟨111⟩ (towards a neighbouring Ag)"}}}, "structure": {"cell": {"a": 10.647}, "sites": [["Ag", "4a", 0, 0, 0], ["Pd", "4c", 0.25, 0.25, 0.25], ["Pd", "16e", 0.6242, 0.6242, 0.6242], ["Se", "16e", 0.386, 0.386, 0.386], ["Se", "16e", 0.861, 0.861, 0.861]], "relaxed_in": "r²SCAN", "starting_structure": "a calculated one from the Alexandria database"}, "ground_state": {"method": "r²SCAN", "program": "dft", "energy_above_hull_meV_per_atom": 39, "magnetic_order": "none"}, "notes_on_the_results": {"notes": ["In 10²¹ V/m², Vzz comes out as −2.9 (asymmetry 0.00) at Pd2. That isn't given as a value, since it's what is left of large parts that cancel, on which our codes have disagreed.", "By Löwdin's projections, Se1's p orbital along the axis of Vzz holds 1.45 electrons, and the two across it 1.45 each on average; Se2's p orbital along the axis of Vzz holds 1.53 electrons, and the two across it 1.46 each on average. These counts move charge from anions to cations, so they compare only between sites with like neighbours, and to about 0.03 electron. In our tests an imbalance of under 0.2 electron followed the gradient poorly."]}, "run_times": {"this_property": ["r²SCAN single point with electric field gradients, 2 runs (14 atoms): 40 s (7×7×7 k-mesh) and 60 s (9×9×9 k-mesh) on 4 vCPUs (Intel Xeon).", "r²SCAN single point (14 atoms, 7×7×7 k-mesh): 54 s on 4 vCPUs (Intel Xeon).", "Together these used 10 vCPU-minutes."]}}